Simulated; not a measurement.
{"formula": "IrAs3", "space_group": "Im-3", "property": "relaxed structure and ground state", "method": {"name": "r²SCAN+rVV10", "program": "dft", "spin_orbit_shift_from": {"band gap": "r²SCAN+rVV10+SOC", "formation energy": "r²SCAN+rVV10+SOC"}, "in_general": "The crystal is relaxed with density functional theory in a plane-wave PAW code, using r²SCAN+rVV10, with spin. That is r²SCAN, a meta-GGA functional, with the nonlocal rVV10 term for dispersion forces. DFT starts from a learned potential's guess (PET-MAD or PET-OMat) where that lies near the starting structure, and from the starting structure too where the guess goes far. A few collinear magnetic orders are tried wherever a moment survives, and the relaxation keeps the starting symmetry unless such an order lowers it. All this is at 0 K, for perfectly ordered crystals, without zero-point energy, spin–orbit coupling or a Hubbard U."}, "values": {"volume_Å3_per_atom": 19.13, "density_g_per_cm3": 9.05, "formation_energy_eV_per_atom": -0.489, "cohesive_energy_eV_per_atom": 4.68, "band_gap_eV": 0.39, "least_direct_gap_eV": 0.44, "formation_energy_with_spin_orbit_eV_per_atom": -0.482, "band_gap_with_spin_orbit_eV": 0.42, "magnetic_order": "none"}, "structure": {"cell": {"a": 8.49}, "sites": [["Ir", "8c", 0.25, 0.25, 0.25], ["As", "24g", 0, 0.145, 0.3478]], "relaxed_in": "r²SCAN+rVV10", "starting_structure": "a measured one from the Crystallography Open Database", "before_relaxation": {"space_group": "Im-3", "cell": {"a": 8.467}, "sites": [["Ir", "8c", 0.25, 0.25, 0.25], ["As", "24g", 0, 0.1454, 0.3477]]}}, "measured": ["Measured at an unlisted temperature: a = 8.467 Å (Acta Chemica Scandinavica A 28, 99, 1974; COD 9016517). The relaxed volume is 0.8% larger. In the measured cell, the relaxed fractional coordinates put every atom within 0.01 Å of its measured place."], "notes_on_the_results": {"notes": ["Relaxed IrAs₃: space group Im-3, 16 atoms in the primitive cell, 19.13 Å³ per atom, 9.05 g/cm³", "Neighbours: Ir has 6 As at 2.45 Å [IrAs₆ octahedron, angles 84 to 96°]. As has 2 Ir at 2.45 Å and 2 As at 2.46 and 2.58 Å.", "Formation energy: −0.489 eV per atom, from fcc Ir (space group Fm-3m) and grey As (space group R-3m).", "Magnetism: no moments survive from a start with parallel spins.", "Band gap (r²SCAN+rVV10): 0.39 eV, indirect, from Γ to P. The least direct gap is 0.44 eV, at Γ.", "Band gap in r²SCAN+rVV10, with spin–orbit coupling: 0.42 eV, against 0.39 eV without it. With it the least direct gap is 0.46 eV. The gaps alone don't show whether the coupling has inverted the bands.", "In r²SCAN+rVV10 the coupling raises the formation energy by 0.007 eV per atom, to −0.482."]}, "run_times": {"this_calculation": ["r²SCAN+rVV10 single point, 6 runs (16 atoms): from 8 s (5×5×5 k-mesh) to 34 s (6×6×6 k-mesh) on 4 vCPUs, summing to 1.7 min.", "r²SCAN+rVV10 relaxation (16 atoms, 4×4×4 k-mesh, 5 steps): 5 s on 16 vCPUs (AMD EPYC).", "r²SCAN+rVV10 single point with band energies (16 atoms, 5×5×5 k-mesh, bands at 36 k-points): 9 s on 16 vCPUs (Intel Xeon).", "r²SCAN+rVV10 single point with band energies (16 atoms, 5×5×5 k-mesh, bands at 4 k-points): 20 s on 4 vCPUs (Intel Xeon).", "r²SCAN+rVV10+SOC single point with band energies, 2 runs (16 atoms, 32 k-points): 10 s (bands at 7 k-points) and 13 s (with a search for the band edges over many further k-points) on 16 vCPUs (AMD EPYC).", "Together these used 18 vCPU-minutes."]}}